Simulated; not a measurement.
{"formula": "AgZn4Al", "space_group": "C2/c", "property": "plasma frequency and Fermi velocity", "method": {"name": "r²SCAN", "program": "The DFT code and BoltzTraP2 26.3.1", "known_error": "In our tests on 28 metals, its plasma frequencies missed the measured ones by 13% in the median and were mostly too high, most of all in the magnets Fe and FeSn, at 1.7 and 2.6 times the measured."}, "notes": ["BoltzTraP2 interpolated the bands from 2282 irreducible k-points. The sums over the Fermi surface are at 300 K, without spin–orbit coupling. The plasma frequency is Drude's, unscreened. All electrons are taken to have one mean free path λ, which isn't calculated. Correlations that make electrons heavier are left out."], "structure": {"cell": {"a": 7.959, "b": 5.278, "c": 9.204, "beta": 106.91}, "sites": [["Ag", "4e", 0, 0.6427, 0.25], ["Zn", "8f", 0.0854, 0.2621, 0.4942], ["Zn", "8f", 0.1633, 0.1305, 0.2509], ["Al", "4c", 0.25, 0.25, 0]], "relaxed_in": "r²SCAN", "starting_structure": "a calculated one from the Alexandria database"}, "values": {"plasma_frequency_eV": 7.01, "rms_fermi_velocity_1e5_m_per_s": 11.4, "resistivity_times_mean_free_path_1e-16_ohm_m2": 12.3, "lowest_plasma_frequency_eV": 6.76, "highest_plasma_frequency_eV": 7.42, "resistivity_times_mean_free_path_along_best_axis_1e-16_ohm_m2": 11.3, "resistivity_times_mean_free_path_along_worst_axis_1e-16_ohm_m2": 13.0}, "ground_state": {"method": "r²SCAN", "program": "dft", "energy_above_hull_meV_per_atom": 50, "magnetic_order": "none"}, "notes_on_the_results": {"notes": ["The plasma frequency is 7.42 eV along b, 6.83 at 4° from [101] and 6.76 at 5° from [10−1], with a root mean square of 7.01. On their own k-mesh, these sums have 0.22 states per eV and atom at the Fermi level.", "The resistivity times λ is 11.3 × 10⁻¹⁶ Ω m² along b, 12.8 at 2° from a and 13.0 at 2° from the normal to the ab plane, with a harmonic mean of 12.3."]}, "run_times": {"this_property": ["r²SCAN single point with band energies, 8 runs (12 atoms, 256 k-points): from 13 s (bands at 116 k-points) to 32 s (bands at 1,141 k-points) on 16 vCPUs (AMD EPYC), summing to 2.8 min.", "BoltzTraP2, band interpolation and Boltzmann transport, 4 runs (12 atoms, 7 bands): from 18 s (852 irreducible k-points) to 41 s (2,282 irreducible k-points) on 4 vCPUs (AMD EPYC), summing to 97 s.", "Together these used 51 vCPU-minutes."]}}